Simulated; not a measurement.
{"material": "amorphous Al₀.₆Si₀.₄O₁.₇ on monolayer WS₂", "family": "amorphous insulators on monolayer channels", "design": {"channel": "WS2", "host": "Al", "guest": "Si", "share": 0.4, "nitrogen": 0}, "what": "one periodic stack of amorphous Al₀.₆Si₀.₄O₁.₇ and monolayer WS₂, with two interfaces", "formula": "Al30W12H8O89S24Si20", "method": "A stack is periodic, with one perfect trigonal prismatic sheet of 12 formula units between the two faces of a film of the insulator. The film was melted and quenched alone by the learned potential PET-MAD, with every mass set to 25 u, and four hydrogens on each face, which extra anions balance (two H₂O in an oxide). Restraints kept it within 21 Å, the anions apart, and each hydrogen on an anion near its face. That potential, with D3's dispersion, laid the sheet on the film and set the stack's height. Then r²SCAN+rVV10 relaxed its atoms for up to about eight steps at Γ, and r²SCAN at one other k-point lined up the sheet and the film's middle by the potentials at their atoms. The insulator's edges are medians over 6 cells of the glass alone, which PET-MAD quenched and r²SCAN relaxed. They are from PBE0 with 1/ε∞ of exact exchange, in one snapshot of PET-MAD's zero-point and 300 K vibrations. The sheet is cut from the 2H crystal, as r²SCAN+rVV10 relaxes that. Its edges are the free sheet's in HSE06, each moved as spin–orbit coupling moves r²SCAN's. The code is our DFT code, but for the crystal, the spin–orbit shifts and the glass's ε∞, which are VASP's.", "check_against_measurements": {"summary": "This method failed its check, against 20 barriers for holes by photoemission on MoS₂ and WS₂ of one or more layers. A change of insulator was 1.31 eV off (root mean square), where 0.5 was allowed and predicting no change gives 1.28. The values were 1.0 eV off, and the worst, one each of TiO₂ and ZnO, 2.5 eV. Three changes of channel on silica were 0.95 eV off, against 0.57. Six conduction edges by internal photoemission were from 0.4 eV too low to 1.4 eV too high. These figures are from before hydrogen was tethered to the anions in the melt. The channel's gap, which the barrier for electrons subtracts, is unchecked, as are the density, the permittivity and the bonds.", "properties": {}}, "caveats": ["The barriers rest on the dipoles of the film's faces, which the potential and the assumed amount of hydrogen set, and the standard errors leave that out. The potential feels no long-range field, and nothing keeps a film unpolarised. So a stack's barriers are for the film's middle, between faces whose own can differ by 2 eV. An insulator that is grown on a sheet may meet it quite differently, and its screening of the sheet's gap isn't included.", "A stack has a gap if r²SCAN gives it over 0.3 eV at its one k-point. The others are averaged in, and the mean is unsound if they are the majority.", "By our own rule, a cell is partly crystallised if its cations' strongest Bragg peak is over half a perfect crystal's. Glassy ones have 0.15 to 0.4 of it, and some lie between.", "The hybrid's gaps of these glasses can miss those of real films by about 2 eV either way. Silica's is 9.9 eV against a measured 8.9 (Afanas'ev and Stesmans, 2000).", "The quick quench leaves defects in some films, such as molecules of water, or silicon with under four anions."], "against_photoemission": "This very pair wasn't compared. In the check's Al₂O₃ on monolayer WS₂, the barrier for holes is 0.32 eV above one group's measured value. This design may miss by another amount.", "this_stack": {"electron_barrier_ev": 2.124, "hole_barrier_ev": 3.925, "r2scan_gap_at_one_k_point_ev": 2.465}, "mean_of_all_stacks": {"electron_barrier_ev": 2.012, "hole_barrier_ev": 4.038, "percent_with_a_gap": 100.0}, "partly_crystallised": false, "strongest_bragg_peak_of_the_cations": 0.205, "closest_pair_across_without_hydrogen": {"atoms": "S–O", "angstrom": 2.87}, "hydrogens_on_no_anion": 0, "quench_ps": 14.1, "structure_from_learned_potential": {"lattice_angstrom": [[10.97, 0.0, 0.0], [-5.485, 9.5, 0.0], [0.0, 0.0, 25.654]], "sites_fractional": [["W", 0.1546, 0.6372, 0.0575], ["S", 0.82, 0.3055, 0.998], ["S", 0.8222, 0.3042, 0.119], ["W", 0.3206, 0.9708, 0.0577], ["S", 0.9867, 0.6366, 0.9973], ["S", 0.9884, 0.6378, 0.1186], ["W", 0.1545, 0.1371, 0.0579], ["S", 0.8194, 0.8031, 0.9974], ["S", 0.8211, 0.8041, 0.119], ["W", 0.3201, 0.469, 0.0583], ["S", 0.9867, 0.1361, 0.9971], ["S", 0.9875, 0.1378, 0.1186], ["W", 0.4873, 0.8031, 0.0583], ["S", 0.1542, 0.4703, 0.9967], ["S", 0.1526, 0.4689, 0.1179], ["W", 0.4874, 0.3038, 0.0584], ["S", 0.154, 0.9705, 0.9968], ["S", 0.1546, 0.9712, 0.1188], ["W", 0.6538, 0.6366, 0.0586], ["S", 0.3217, 0.3041, 0.9971], ["S", 0.3205, 0.3032, 0.1193], ["W", 0.8205, 0.97, 0.0583], ["S", 0.4864, 0.6353, 0.9984], ["S", 0.4867, 0.6367, 0.1195], ["W", 0.6546, 0.1377, 0.0585], ["S", 0.3221, 0.804, 0.9968], ["S", 0.3209, 0.8046, 0.1183], ["W", 0.8205, 0.4705, 0.0588], ["S", 0.489, 0.1381, 0.9973], ["S", 0.4875, 0.1373, 0.119], ["W", 0.988, 0.8047, 0.058], ["S", 0.6544, 0.4708, 0.9977], ["S", 0.6538, 0.4703, 0.1194], ["W", 0.987, 0.3036, 0.0575], ["S", 0.6535, 0.97, 0.9983], ["S", 0.6544, 0.9708, 0.1193], ["Al", 0.5329, 0.4737, 0.3208], ["Al", 0.1913, 0.7072, 0.8089], ["O", 0.7365, 0.1441, 0.2938], ["O", 0.9979, 0.2856, 0.6213], ["O", 0.3953, 0.3103, 0.2886], ["O", 0.7083, 0.0713, 0.4023], ["O", 0.832, 0.1112, 0.4895], ["Si", 0.1648, 0.0661, 0.6551], ["O", 0.1758, 0.5744, 0.3082], ["O", 0.1674, 0.6232, 0.2145], ["Si", 0.1097, 0.4842, 0.2524], ["O", 0.5664, 0.757, 0.7934], ["O", 0.0557, 0.5463, 0.3917], ["O", 0.9206, 0.6949, 0.5831], ["O", 0.6118, 0.1545, 0.4825], ["O", 0.3786, 0.9268, 0.5476], ["O", 0.0459, 0.0965, 0.4463], ["O", 0.096, 0.5195, 0.7968], ["O", 0.2371, 0.0913, 0.3645], ["Si", 0.5052, 0.0619, 0.7847], ["Si", 0.9211, 0.3439, 0.6589], ["O", 0.7032, 0.7537, 0.6229], ["O", 0.5601, 0.8099, 0.4566], ["Al", 0.8428, 0.8336, 0.6717], ["Al", 0.68, 0.8912, 0.4039], ["O", 0.8005, 0.6491, 0.6844], ["O", 0.8418, 0.2374, 0.8043], ["O", 0.9255, 0.4808, 0.6332], ["O", 0.2364, 0.4441, 0.5696], ["O", 0.3718, 0.594, 0.491], ["O", 0.1898, 0.398, 0.244], ["O", 0.7788, 0.3904, 0.3265], ["Al", 0.8565, 0.6371, 0.7461], ["O", 0.2392, 0.8142, 0.3512], ["Si", 0.1094, 0.6605, 0.3434], ["Al", 0.273, 0.6025, 0.6029], ["O", 0.0398, 0.735, 0.7566], ["O", 0.7942, 0.8877, 0.7253], ["Al", 0.6349, 0.2948, 0.5391], ["O", 0.8008, 0.464, 0.7702], ["O", 0.3392, 0.9987, 0.7945], ["Al", 0.2085, 0.7863, 0.5288], ["O", 0.5143, 0.7323, 0.687], ["O", 0.6682, 0.9712, 0.6255], ["O", 0.18, 0.6621, 0.4809], ["O", 0.3679, 0.8981, 0.4429], ["O", 0.5058, 0.4789, 0.6548], ["O", 0.4466, 0.7275, 0.5923], ["O", 0.0799, 0.9784, 0.8073], ["Al", 0.4844, 0.805, 0.7441], ["Al", 0.6731, 0.5668, 0.6306], ["O", 0.4309, 0.5544, 0.3098], ["Si", 0.3959, 0.4201, 0.7989], ["O", 0.0911, 0.2259, 0.5322], ["O", 0.4077, 0.7775, 0.2629], ["O", 0.4819, 0.0923, 0.3381], ["O", 0.5622, 0.5802, 0.4312], ["O", 0.6249, 0.4024, 0.4854], ["Al", 0.1924, 0.5255, 0.7358], ["Si", 0.7564, 0.1781, 0.4545], ["O", 0.6885, 0.3082, 0.2282], ["Si", 0.39, 0.0465, 0.5912], ["Al", 0.2751, 0.3762, 0.2968], ["Si", 0.9646, 0.0882, 0.4987], ["O", 0.9309, 0.5006, 0.5258], ["Si", 0.8904, 0.7595, 0.4204], ["O", 0.1523, 0.6635, 0.585], ["O", 0.6478, 0.3646, 0.8578], ["O", 0.3957, 0.5094, 0.8477], ["O", 0.499, 0.0691, 0.6372], ["O", 0.5879, 0.7727, 0.9039], ["O", 0.333, 0.7355, 0.8554], ["O", 0.2457, 0.0073, 0.6185], ["Al", 0.0097, 0.4924, 0.4636], ["Si", 0.6634, 0.118, 0.6273], ["O", 0.184, 0.3375, 0.355], ["O", 0.7149, 0.2187, 0.5772], ["Al", 0.473, 0.6899, 0.8535], ["Al", 0.9671, 0.8319, 0.5359], ["O", 0.5612, 0.4657, 0.7807], ["Al", 0.9249, 0.3973, 0.7775], ["O", 0.3298, 0.6343, 0.3905], ["Al", 0.3515, 0.7287, 0.4495], ["Al", 0.2411, 0.4074, 0.4974], ["Si", 0.8181, 0.5542, 0.332], ["O", 0.0927, 0.757, 0.8506], ["O", 0.8612, 0.7083, 0.4834], ["O", 0.8425, 0.7392, 0.8017], ["O", 0.5073, 0.3558, 0.3745], ["O", 0.5695, 0.8625, 0.3465], ["O", 0.5664, 0.225, 0.766], ["Si", 0.5399, 0.6601, 0.4795], ["Si", 0.1259, 0.284, 0.5925], ["O", 0.9429, 0.3863, 0.2522], ["Si", 0.0219, 0.815, 0.8099], ["Si", 0.7833, 0.3012, 0.2761], ["O", 0.8203, 0.605, 0.3915], ["Si", 0.5836, 0.802, 0.6283], ["O", 0.5409, 0.9798, 0.7414], ["O", 0.1176, 0.4088, 0.455], ["O", 0.2529, 0.5353, 0.6669], ["Al", 0.2162, 0.1604, 0.4261], ["O", 0.7673, 0.2176, 0.6741], ["O", 0.2252, 0.0996, 0.7123], ["Si", 0.6345, 0.3727, 0.7953], ["O", 0.3294, 0.47, 0.7483], ["O", 0.3138, 0.2555, 0.806], ["Al", 0.7595, 0.8508, 0.7896], ["O", 0.5901, 0.0625, 0.8382], ["O", 0.9148, 0.9553, 0.5356], ["O", 0.0026, 0.9516, 0.6475], ["O", 0.32, 0.0891, 0.4498], ["Al", 0.2427, 0.9361, 0.4005], ["O", 0.1946, 0.2155, 0.6274], ["O", 0.7023, 0.5728, 0.3003], ["Al", 0.4041, 0.194, 0.3379], ["O", 0.7955, 0.1573, 0.9035], ["Si", 0.9715, 0.5783, 0.5816], ["Al", 0.2442, 0.0886, 0.7789], ["O", 0.6192, 0.6471, 0.5291], ["O", 0.2989, 0.7098, 0.7528], ["O", 0.4499, 0.1748, 0.5489], ["O", 0.7935, 0.9834, 0.8337], ["Al", 0.7197, 0.5656, 0.5186], ["O", 0.6864, 0.4654, 0.5783], ["O", 0.0564, 0.8396, 0.4118], ["O", 0.8513, 0.3397, 0.443], ["Al", 0.6111, 0.049, 0.341], ["Al", 0.5054, 0.4019, 0.4395], ["O", 0.8069, 0.8427, 0.406], ["Al", 0.1689, 0.4637, 0.3894], ["O", 0.324, 0.3302, 0.4594], ["O", 0.9791, 0.6496, 0.3101], ["Al", 0.4125, 0.7008, 0.3292], ["O", 0.0045, 0.401, 0.7148], ["Al", 0.4122, 0.5367, 0.6866], ["Al", 0.4254, 0.0458, 0.4874], ["O", 0.1351, 0.8871, 0.5203], ["Si", 0.7576, 0.1067, 0.8428], ["H", 0.3222, 0.7348, 0.2401], ["H", 0.4907, 0.8153, 0.2413], ["H", 0.107, 0.6344, 0.1897], ["H", 0.589, 0.2674, 0.2333], ["H", 0.6721, 0.8591, 0.8947], ["H", 0.6346, 0.2773, 0.872], ["H", 0.3365, 0.7891, 0.8857], ["H", 0.8787, 0.1594, 0.9166]]}, "structure_after_r2scan": {"lattice_angstrom": [[10.97, 0.0, 0.0], [-5.485, 9.5, 0.0], [0.0, 0.0, 25.654]], "sites_fractional": [["W", 0.1365, 0.6265, 0.0584], ["S", 0.8018, 0.2958, 0.9985], ["S", 0.804, 0.2934, 0.1204], ["W", 0.3034, 0.9611, 0.0583], ["S", 0.9688, 0.6266, 0.998], ["S", 0.9708, 0.6278, 0.1202], ["W", 0.1369, 0.1267, 0.0588], ["S", 0.8029, 0.7928, 0.9979], ["S", 0.803, 0.7937, 0.1203], ["W", 0.3025, 0.459, 0.0591], ["S", 0.9697, 0.1259, 0.9978], ["S", 0.9697, 0.1269, 0.1198], ["W", 0.4702, 0.793, 0.0587], ["S", 0.1365, 0.4597, 0.9972], ["S", 0.1347, 0.4581, 0.119], ["W", 0.4699, 0.294, 0.0591], ["S", 0.136, 0.96, 0.9973], ["S", 0.1375, 0.9608, 0.12], ["W", 0.6361, 0.6267, 0.0592], ["S", 0.3036, 0.2935, 0.9977], ["S", 0.3027, 0.2927, 0.1204], ["W", 0.8025, 0.9594, 0.0589], ["S", 0.4682, 0.6244, 0.9982], ["S", 0.4689, 0.6264, 0.1205], ["W", 0.6367, 0.1273, 0.0592], ["S", 0.3038, 0.7936, 0.9972], ["S", 0.3042, 0.795, 0.1189], ["W", 0.8027, 0.4605, 0.0598], ["S", 0.4711, 0.1283, 0.9976], ["S", 0.4694, 0.1267, 0.1202], ["W", 0.9702, 0.7943, 0.0591], ["S", 0.6368, 0.4607, 0.9981], ["S", 0.6356, 0.4604, 0.1207], ["W", 0.9687, 0.2931, 0.0583], ["S", 0.6359, 0.9604, 0.9981], ["S", 0.6362, 0.9596, 0.1203], ["Al", 0.5374, 0.4756, 0.3189], ["Al", 0.2068, 0.701, 0.8154], ["O", 0.7402, 0.1452, 0.2946], ["O", 0.0021, 0.2903, 0.622], ["O", 0.3976, 0.3126, 0.2884], ["O", 0.7114, 0.0739, 0.4024], ["O", 0.8368, 0.116, 0.4892], ["Si", 0.1655, 0.0669, 0.6541], ["O", 0.181, 0.5782, 0.3086], ["O", 0.1653, 0.6258, 0.2155], ["Si", 0.1123, 0.4872, 0.2529], ["O", 0.5752, 0.7607, 0.7942], ["O", 0.061, 0.5511, 0.3919], ["O", 0.9183, 0.6952, 0.5807], ["O", 0.6166, 0.1587, 0.4821], ["O", 0.3834, 0.9311, 0.5476], ["O", 0.0524, 0.1019, 0.4464], ["O", 0.1016, 0.5187, 0.7985], ["O", 0.242, 0.0955, 0.3646], ["Si", 0.5108, 0.0652, 0.7827], ["Si", 0.9254, 0.3495, 0.6593], ["O", 0.7042, 0.7563, 0.6222], ["O", 0.5661, 0.8139, 0.457], ["Al", 0.8458, 0.8318, 0.6702], ["Al", 0.6843, 0.8944, 0.4037], ["O", 0.7945, 0.6443, 0.6825], ["O", 0.8458, 0.2432, 0.8047], ["O", 0.929, 0.485, 0.6327], ["O", 0.2398, 0.4491, 0.5702], ["O", 0.378, 0.598, 0.4916], ["O", 0.1939, 0.403, 0.244], ["O", 0.7865, 0.394, 0.3279], ["Al", 0.8505, 0.638, 0.7448], ["O", 0.2446, 0.8187, 0.3509], ["Si", 0.1146, 0.6648, 0.3435], ["Al", 0.2749, 0.6076, 0.6033], ["O", 0.0328, 0.7403, 0.7496], ["O", 0.8017, 0.8846, 0.7252], ["Al", 0.6385, 0.2982, 0.5386], ["O", 0.805, 0.4679, 0.7703], ["O", 0.3461, 0.0046, 0.7927], ["Al", 0.2134, 0.7911, 0.5284], ["O", 0.5181, 0.7348, 0.6877], ["O", 0.6721, 0.9757, 0.6264], ["O", 0.1856, 0.6659, 0.4812], ["O", 0.3724, 0.9009, 0.4431], ["O", 0.4999, 0.4789, 0.6515], ["O", 0.4486, 0.7332, 0.5931], ["O", 0.0846, 0.9772, 0.8068], ["Al", 0.4919, 0.8077, 0.7455], ["Al", 0.6686, 0.5659, 0.629], ["O", 0.4355, 0.5574, 0.3098], ["Si", 0.4009, 0.4213, 0.7975], ["O", 0.0949, 0.2318, 0.5321], ["O", 0.4125, 0.7799, 0.2624], ["O", 0.485, 0.0948, 0.3388], ["O", 0.5684, 0.5853, 0.4313], ["O", 0.6325, 0.4081, 0.4849], ["Al", 0.1962, 0.5292, 0.7366], ["Si", 0.761, 0.1822, 0.454], ["O", 0.6848, 0.3085, 0.2322], ["Si", 0.3943, 0.0513, 0.5909], ["Al", 0.279, 0.3794, 0.2964], ["Si", 0.9698, 0.0939, 0.4983], ["O", 0.9347, 0.5042, 0.5253], ["Si", 0.8957, 0.7642, 0.4197], ["O", 0.1543, 0.6682, 0.5848], ["O", 0.6467, 0.365, 0.8565], ["O", 0.4043, 0.5106, 0.8469], ["O", 0.5035, 0.0753, 0.6371], ["O", 0.6083, 0.7695, 0.9041], ["O", 0.3462, 0.7329, 0.8613], ["O", 0.2501, 0.0111, 0.6183], ["Al", 0.0151, 0.4962, 0.4635], ["Si", 0.6674, 0.1228, 0.6272], ["O", 0.1882, 0.3413, 0.3547], ["O", 0.7187, 0.2217, 0.5767], ["Al", 0.4884, 0.6903, 0.8551], ["Al", 0.9709, 0.8374, 0.5351], ["O", 0.5657, 0.4671, 0.7783], ["Al", 0.9293, 0.403, 0.7781], ["O", 0.3344, 0.6375, 0.3907], ["Al", 0.3571, 0.732, 0.4496], ["Al", 0.2471, 0.4119, 0.4973], ["Si", 0.8233, 0.5572, 0.332], ["O", 0.0986, 0.7543, 0.8455], ["O", 0.8666, 0.7144, 0.4826], ["O", 0.8449, 0.7385, 0.8028], ["O", 0.5129, 0.3598, 0.3738], ["O", 0.572, 0.8646, 0.347], ["O", 0.5742, 0.2284, 0.7635], ["Si", 0.5462, 0.664, 0.4799], ["Si", 0.1292, 0.2884, 0.5924], ["O", 0.9454, 0.389, 0.2531], ["Si", 0.0267, 0.8135, 0.8055], ["Si", 0.7865, 0.3026, 0.2775], ["O", 0.8245, 0.6093, 0.3912], ["Si", 0.5864, 0.8063, 0.6289], ["O", 0.5462, 0.9815, 0.7397], ["O", 0.1236, 0.4136, 0.455], ["O", 0.2551, 0.5426, 0.6677], ["Al", 0.2226, 0.1652, 0.4261], ["O", 0.7713, 0.2229, 0.674], ["O", 0.223, 0.1001, 0.7117], ["Si", 0.6386, 0.3741, 0.794], ["O", 0.3328, 0.4719, 0.7477], ["O", 0.3185, 0.2568, 0.8046], ["Al", 0.7685, 0.8539, 0.7899], ["O", 0.5939, 0.0637, 0.8362], ["O", 0.9189, 0.9604, 0.535], ["O", 0.0042, 0.9507, 0.6447], ["O", 0.3244, 0.0921, 0.4499], ["Al", 0.2483, 0.9409, 0.3999], ["O", 0.1958, 0.2169, 0.6266], ["O", 0.708, 0.5743, 0.2994], ["Al", 0.4082, 0.1976, 0.3371], ["O", 0.7951, 0.1565, 0.9031], ["Si", 0.9743, 0.582, 0.581], ["Al", 0.2472, 0.0892, 0.7779], ["O", 0.6262, 0.65, 0.5292], ["O", 0.3075, 0.7112, 0.7571], ["O", 0.4535, 0.1783, 0.5482], ["O", 0.8018, 0.9899, 0.8318], ["Al", 0.7295, 0.5705, 0.519], ["O", 0.6871, 0.4648, 0.5782], ["O", 0.0617, 0.8433, 0.4113], ["O", 0.857, 0.3437, 0.4425], ["Al", 0.6135, 0.0504, 0.3414], ["Al", 0.5132, 0.4076, 0.4388], ["O", 0.8129, 0.8483, 0.4054], ["Al", 0.1736, 0.4672, 0.3892], ["O", 0.3309, 0.3349, 0.4595], ["O", 0.9844, 0.654, 0.3103], ["Al", 0.4156, 0.7028, 0.329], ["O", 0.0082, 0.4076, 0.7152], ["Al", 0.4133, 0.54, 0.686], ["Al", 0.4305, 0.0494, 0.4871], ["O", 0.139, 0.8909, 0.5209], ["Si", 0.7616, 0.1096, 0.8421], ["H", 0.3265, 0.7399, 0.2402], ["H", 0.4937, 0.8105, 0.2401], ["H", 0.1004, 0.6354, 0.1927], ["H", 0.5952, 0.2252, 0.2267], ["H", 0.6905, 0.8585, 0.8959], ["H", 0.6346, 0.2793, 0.8718], ["H", 0.3516, 0.7856, 0.8923], ["H", 0.8798, 0.1614, 0.9163]]}, "definitions": "The barrier for holes is the channel's valence edge less the insulator's, and that for electrons is the insulator's conduction edge less the channel's. By our own rule, the glass's valence edge passes over one filled level for every 20 anions, which in oxides usually puts it 0.2 to 0.7 eV under the highest, and with nitrogen can put it further. Its conduction edge passes over up to as many empty levels that are spread over fewer than ten atoms.", "run_times": ["r²SCAN and HSE06 on the channel in our DFT code, 2 runs (3 to 12 atoms): 22 to 28 s each on 16 vCPUs (AMD EPYC, Intel Xeon).", "melt, quench and vibrations of the glass with PET-MAD, 6 runs (116 atoms): 2,317 to 2,415 s each on 4 vCPUs (AMD EPYC).", "r²SCAN relaxation of the glass in our DFT code, 6 runs (116 atoms): 118 to 211 s each on 16 vCPUs (AMD EPYC, Intel Xeon).", "levels of the glass in our DFT code, once with HSE06 and twice with dielectric-dependent PBE0, 6 runs (116 atoms): 167 to 314 s each on 16 vCPUs (AMD EPYC, Intel Xeon).", "melt and quench of the film with PET-MAD, 16 runs (147 atoms): 955 to 2,383 s each on 4 vCPUs (AMD EPYC, Intel Xeon).", "relaxation of the sheet on the film with PET-MAD and D3, 16 runs (183 atoms): 334 to 704 s each on 4 vCPUs (AMD EPYC, Intel Xeon).", "r²SCAN+rVV10 relaxation of the stack in our DFT code, 16 runs (183 atoms): 50 to 267 s each on 16 vCPUs (AMD EPYC, Intel Xeon)."]}